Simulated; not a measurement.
{"formula": "Ti6CP2", "space_group": "P-62m", "property": "relaxed structure and formation energy", "method": {"name": "r²SCAN", "program": "dft", "known_error": "On compounds other than oxides and halides in our tests, it missed measured formation enthalpies by 0.06 eV per atom and volumes by 1.6% on average. Its competing phases and elements may have used any of our builds. Put on one zero, their energies agreed within 0.13 meV per atom in nine of ten, but about one magnetic run in fifty ended in another state."}, "notes": ["A learned potential took the relaxation's first steps, and DFT finished it. No distortion of lower symmetry was looked for, except any that an order of spins or orbitals brings, so the crystal may be unstable against one.", "The hull is built from a list of measured and predicted phases of these elements, in the same method. Most of those were relaxed by a learned potential and then loosely by DFT, which in a few left the potential's cell as it was.", "In our tests the cohesive energies of 22 transition metals missed by 0.4 eV per atom on average, and a compound carries its elements' errors in proportion.", "The states at the Fermi level are averaged over about 0.1 eV.", "A label such as Ti1 counts that element's sites, in the structure's order.", "The formation energy is relative to ω-Ti (lower in r²SCAN than its usual form), graphite and black P (measured enthalpies usually start from red P or else from white P, which lies higher).", "Our list of phases has no other structure of this formula, so none was compared."], "values": {"formation_energy_eV_per_atom": -0.976, "energy_above_hull_meV_per_atom": 75, "cohesive_energy_eV_per_atom": 5.7, "band_gap_eV": 0.0, "states_at_fermi_level_per_eV_per_atom": 0.42, "unenhanced_sommerfeld_coefficient_mJ_per_K2_per_mol_of_atoms": 0.98, "density_g_per_cm3": 4.93, "volume_Å3_per_atom": 13.53, "magnetic_order": "none", "dimensions_of_bonding": 3, "is_polar": false, "nearest_neighbours_Å": {"Ti–C": 2.27, "Ti–P": 2.53}, "neighbours": {"Ti1": "4 P at 2.59 Å, 1 C at 2.61 Å and 12 Ti (6 at 2.82 to 2.87 and 6 at 3.32 to 3.43 Å)", "Ti2": "2 C at 2.27 Å (94° apart), 2 P at 2.53 Å and 10 Ti (8 at 2.69 to 2.87 and 2 at 3.32 Å) [TiC₂P₂ tetrahedron, angles 94 to 117°]", "C": "9 Ti (6 at 2.27 and 3 at 2.61 Å) [CTi₉ tricapped trigonal prism]", "P": "9 Ti (3 at 2.53 and 6 at 2.59 Å)"}, "lowest_mixture_of_other_formulas": [{"formula": "Ti3CP", "space_group": "Cmcm", "share_of_atoms": 0.556, "formation_energy_eV_per_atom": -1.151, "structure_is_from": "Alexandria"}, {"formula": "Ti3P", "space_group": "P4_2/n", "share_of_atoms": 0.444, "formation_energy_eV_per_atom": -0.927, "structure_is_from": "the Materials Project"}], "energy_above_that_mixture_meV_per_atom": 75}, "structure": {"cell": {"a": 6.504, "c": 3.323}, "sites": [["Ti", "3f", 0.4019, 0, 0], ["Ti", "3g", 0.7616, 0, 0.5], ["C", "1a", 0, 0, 0], ["P", "2d", "1/3", "2/3", 0.5]], "relaxed_in": "r²SCAN", "before_relaxation": {"source": "a calculated one from the Open Quantum Materials Database", "space_group": "P-62m", "cell": {"a": 6.51, "c": 3.326}, "sites": [["Ti", "3f", 0.401, 0, 0], ["Ti", "3g", 0.7619, 0, 0.5], ["C", "1a", 0, 0, 0], ["P", "2d", "1/3", "2/3", 0.5]]}}, "notes_on_the_results": {"notes": ["Through its 1 C and 4 P, Ti1 shares edges with 12 Ti, and corners with 16 Ti (Ti–C/P–Ti 120 to 140°). Through its 2 C and 2 P, Ti2 shares edges with 8 Ti, and corners with 16 Ti (Ti–C/P–Ti 94 to 140°).", "No lower state came from starting with parallel spins."]}, "run_times": {"relaxation_and_ground_state": ["The learned potential PET-MAD, first guess at the structure, which DFT may not use (9 atoms): 13 s on 4 vCPUs (Intel Xeon).", "r²SCAN single point, 5 runs (9 atoms): from 12 s (396 k-points, light settings) to 22 s (396 k-points, spin-polarised, light settings) on 4 vCPUs (Intel Xeon), summing to 90 s.", "r²SCAN relaxation (9 atoms, 396 k-points, 6 steps): 23 s on 4 vCPUs (Intel Xeon).", "r²SCAN single point with band energies (9 atoms, 432 k-points, bands at 162 k-points): 15 s on 4 vCPUs (Intel Xeon).", "Together these used 9.4 vCPU-minutes."]}}